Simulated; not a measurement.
{"formula": "Y6NiRu5", "space_group": "Cmmm", "property": "Bader charges", "method": {"name": "r²SCAN, with Bader's analysis of the density", "program": "our DFT code", "known_error": "In our tests on over 100 crystals, our DFT code's and VASP's mean charges of an element differed by 0.01 e in the median, and by about 0.3 e at most, in perchlorates, where our DFT code's match a calculation with all the electrons."}, "notes": ["Sites are numbered by element in the order of the structure's list, and are given only where an element's atoms differ by 0.05 e or more.", "A Bader charge is not an oxidation state: in a salt it's usually smaller, and in an alloy it also counts how the atoms share the space.", "Our own script averages the atoms' charges, and gives any maximum of the density on a bond between two like atoms of a non-metal or metalloid to those atoms.", "Electrons between the atoms, as in an electride, count as an atom's unless the density has a maximum there."], "caution": "The crystal's structure or ground state is in some doubt; see the notes after the results.", "structure": {"cell": {"a": 4.795, "b": 14.355, "c": 6.791}, "sites": [["Y", "4k", 0, 0, 0.2517], ["Y", "8n", 0, 0.3326, 0.2511], ["Ni", "2b", 0.5, 0, 0], ["Ru", "2c", 0.5, 0, 0.5], ["Ru", "4i", 0, 0.1655, 0], ["Ru", "4j", 0, 0.1661, 0.5]], "relaxed_in": "r²SCAN", "starting_structure": "a calculated one from the Alexandria database"}, "values": {"mean_charges_e": {"Y": 1.5, "Ni": -1.15, "Ru": -1.57}, "charges_of_unlike_sites_e": {"Ru1": -1.61, "Ru2": -1.59, "Ru3": -1.54}, "mean_basin_volumes_Å3": {"Y": 14.5, "Ni": 21.0, "Ru": 25.1}}, "ground_state": {"method": "r²SCAN", "program": "our DFT code", "energy_above_hull_meV_per_atom": 24, "magnetic_order": "antiferromagnetic", "kind_of_order_is_decided_in_this_method": false}, "notes_on_the_results": {"notes": ["The remaining notes are on the crystal's structure and ground state.", "The magnetic order is undecided, since the lowest states are too close to rank with confidence. DFT often gives a metal weak moments that the real one lacks, so this one's may not be real."]}, "run_times": {"this_property": ["Our DFT code, r²SCAN single point with Bader charges (24 atoms, 192 k-points, spin-polarised): 2.1 min on 16 vCPUs (AMD EPYC)."]}}